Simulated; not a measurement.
{"formula": "ScHfZrIn", "space_group": "P4/nmm", "property": "electric field gradients and quadrupole couplings", "method": {"name": "r²SCAN", "program": "dft", "known_error": "In our tests on 74 crystals, none a known magnet or with a U, 83 quadrupole couplings lay typically 10% from the measured ones, but small ones can be far off, and in four salts with nearly degenerate d orbitals Fe's Mössbauer splittings were mostly 1.6 to 3 times too large."}, "notes": ["The gradients are for atoms at rest. Vzz is the tensor's principal value of largest size. A coupling is the size of eQVzz/h, for the isotope's tabulated quadrupole moment Q (Stone, IAEA, INDC(NDS)-0833, 2021).", "Spin–orbit coupling is left out, which can move the gradients at and beside Hf and In. In our tests it moved some heavy elements' by next to nothing, and Bi's in Bi₂Se₃ by over half.", "The gradients are those of the magnetic state, whose order, uneven filling of the orbitals or slight distortion can give a site a gradient or an asymmetry that the structure's symmetry forbids. Where it makes a site's atoms differ, the largest is given. An NQR line leaves out the hyperfine field of that order, which would split it."], "caution": "Some of these results are doubtful; see the notes after them.", "structure": {"origin_choice": 2, "cell": {"a": 4.367, "c": 9.39}, "sites": [["Sc", "2a", 0.75, 0.25, 0], ["Hf", "2b", 0.75, 0.25, 0.5], ["Zr", "2c", 0.25, 0.25, 0.2583], ["In", "2c", 0.25, 0.25, 0.75]], "relaxed_in": "r²SCAN", "starting_structure": "a calculated one from the Alexandria database"}, "values": {"sites": {"Sc": {"Vzz_1e21_V_per_m2": -1.52, "asymmetry": 0.01, "isotope": "45Sc", "quadrupole_coupling_size_MHz": 8.09, "highest_NQR_line_MHz": 1.73}, "Hf": {"Vzz_1e21_V_per_m2": 1.73, "asymmetry": 0.43, "isotope": "177Hf", "quadrupole_coupling_size_MHz": 141, "highest_NQR_line_MHz": 29.6}, "Zr": {"Vzz_1e21_V_per_m2": -4.79, "asymmetry": 0.05, "isotope": "91Zr", "quadrupole_coupling_size_MHz": 20.4, "highest_NQR_line_MHz": 6.11}, "In": {"Vzz_1e21_V_per_m2": 6.01, "asymmetry": 0.0, "Vzz_axis": "along c", "isotope": "115In", "quadrupole_coupling_size_MHz": 112, "highest_NQR_line_MHz": 18.7}}}, "ground_state": {"method": "r²SCAN", "program": "dft", "energy_above_hull_meV_per_atom": 71, "magnetic_order": "antiferromagnetic", "kind_of_order_is_decided_in_this_method": false}, "notes_on_the_results": {"notes": ["By Löwdin's projections, In's p orbital along the axis of Vzz holds 0.90 electrons, and the two across it 0.92 each on average. These counts move charge from anions to cations, so they compare only between sites with like neighbours, and to about 0.03 electron. In our tests an imbalance of under 0.2 electron followed the gradient poorly.", "At Sc, Hf and Zr, a coarser mesh of k-points may change the gradient by up to a quarter, or by 0.04 × 10²¹ V/m² where it is small.", "The remaining notes are on the crystal's structure and ground state.", "The magnetic order is undecided, since the lowest states are too close to rank with confidence. Only some starts reach its moments, and DFT often gives such a metal moments that the real one lacks, so this one's may not be real."]}, "run_times": {"this_property": ["r²SCAN single point with electric field gradients, 2 runs (16 atoms, spin-polarised): 3.9 min (270 k-points) and 4.0 min (550 k-points) on 16 vCPUs (AMD EPYC).", "r²SCAN single point (16 atoms, 256 k-points, spin-polarised): 4.2 min on 16 vCPUs (AMD EPYC).", "Together these used 3.2 vCPU-hours."]}}